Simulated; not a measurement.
{"formula": "Ti3NiGa2N", "space_group": "Fd-3m", "property": "relaxed structure and formation energy", "method": {"name": "r²SCAN", "program": "dft", "known_error": "On alloys and other crystals with few anions or none in our tests, it missed measured formation enthalpies by 0.05 eV per atom and volumes by 1.5% on average. Its competing phases and elements may have used any of our builds. Put on one zero, their energies agreed within 0.13 meV per atom in nine of ten, but about one magnetic run in fifty ended in another state."}, "notes": ["A learned potential took the relaxation's first steps, and DFT finished it. No distortion of lower symmetry was looked for, except any that an order of spins or orbitals brings, so the crystal may be unstable against one.", "The hull is built from a list of measured and predicted phases of these elements, in the same method. Most of those were relaxed by a learned potential and then loosely by DFT, which in a few left the potential's cell as it was.", "In our tests the cohesive energies of 22 transition metals missed by 0.4 eV per atom on average, and a compound carries its elements' errors in proportion.", "The states at the Fermi level are averaged over about 0.1 eV.", "Our list of phases has no other structure of this formula, so none was compared."], "values": {"formation_energy_eV_per_atom": -1.046, "energy_above_hull_meV_per_atom": 0, "cohesive_energy_eV_per_atom": 5.21, "band_gap_eV": 0.0, "states_at_fermi_level_per_eV_per_atom": 0.34, "unenhanced_sommerfeld_coefficient_mJ_per_K2_per_mol_of_atoms": 0.79, "density_g_per_cm3": 6.61, "volume_Å3_per_atom": 12.76, "magnetic_order": "none", "dimensions_of_bonding": 3, "is_polar": false, "nearest_neighbours_Å": {"Ti–N": 2.11, "Ni–Ga": 2.44}, "neighbours": {"Ti": "2 N at 2.11 Å (142° apart), 4 Ga (2 at 2.65 and 2 at 2.91 Å), 2 Ni at 2.91 Å and 8 Ti (4 at 2.97 and 4 at 2.99 Å)", "Ni": "6 Ga at 2.44 Å and 6 Ti at 2.91 Å [icosahedron]", "Ga": "3 Ni at 2.44 Å, 6 Ti (3 at 2.65 and 3 at 2.91 Å) and 3 Ga at 2.68 Å", "N": "6 Ti at 2.11 Å [NTi₆ octahedron]"}, "shortest_distances_of_other_pairs_Å": {"Ni–Ni": 3.98}, "lowest_mixture_of_other_formulas": [{"formula": "Ti2GaN", "space_group": "P6_3/mmc", "share_of_atoms": 0.571, "formation_energy_eV_per_atom": -1.325, "structure_is_from": "the Materials Project"}, {"formula": "TiNiGa", "space_group": "P-62m", "share_of_atoms": 0.429, "formation_energy_eV_per_atom": -0.58, "structure_is_from": "the Materials Project"}], "energy_above_that_mixture_meV_per_atom": -40}, "structure": {"origin_choice": 2, "cell": {"a": 11.263}, "sites": [["Ti", "48f", 0.4383, 0.125, 0.125], ["Ni", "16c", 0, 0, 0], ["Ga", "32e", 0.2092, 0.2092, 0.2092], ["N", "16d", 0.5, 0.5, 0.5]], "relaxed_in": "r²SCAN", "before_relaxation": {"source": "a guess, made by putting other elements into another crystal's structure, and relaxing or resizing it with learned potentials", "space_group": "Fd-3m", "origin_choice": 2, "cell": {"a": 11.27}, "sites": [["Ti", "48f", 0.4381, 0.125, 0.125], ["Ni", "16c", 0, 0, 0], ["Ga", "32e", 0.2093, 0.2093, 0.2093], ["N", "16d", 0.5, 0.5, 0.5]]}}, "notes_on_the_results": {"notes": ["The formation energy is relative to ω-Ti (lower in r²SCAN than its usual form), ferromagnetic fcc Ni, α-Ga and N₂ molecules.", "The relaxed crystal is itself among the listed phases, one built by analogy with a form of Ti₃NiAl₂N.", "No lower state came from starting with parallel spins."]}, "run_times": {"relaxation_and_ground_state": ["The learned potential PET-OMat, first guess at the structure, which DFT may not use (28 atoms): 8 s on 4 vCPUs (AMD EPYC).", "r²SCAN single point, 2 runs (28 atoms): 17 s (5×5×5 k-mesh, light settings) and 33 s (3×3×3 k-mesh, spin-polarised) on 4 vCPUs (Intel Xeon).", "r²SCAN single point, 3 runs (28 atoms): from 10 s (5×5×5 k-mesh, spin-polarised, light settings) to 15 s (7×7×7 k-mesh) on 16 vCPUs, summing to 36 s.", "r²SCAN relaxation (28 atoms, 5×5×5 k-mesh, 6 steps): 18 s on 16 vCPUs (Intel Xeon).", "r²SCAN single point with band energies (28 atoms, 5×5×5 k-mesh, bands at 47 k-points): 16 s on 16 vCPUs (Intel Xeon).", "Together these used 23 vCPU-minutes."]}}